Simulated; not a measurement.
{"series": "Responses to fields and strains: GaN with n B on cation sites, in a cell of 48 formula units, as a film at -1% strain", "what_changes": "the number n", "about": "These values are gathered from the members' own records, and the series may have further members that aren't given here. A pair of members is compared in the methods that have both. The methods disagree on it if two put it in opposite orders, each by more than any stated margin, and it's otherwise too close to tell if one is within that margin. Signs are counted likewise. A percentage is null where the mean size is within the margin. Agreement between methods doesn't show that they're right.", "quantities": [{"quantity": "the wurtzite phase's static permittivity along c", "methods_and_checks": ["DFT, for one domain at 0 K, from structures that the learned potential PET-MAD proposed. Each functional has its own relaxations. Against measurements, the static permittivity of stress-free cells in r²SCAN+rVV10 had errors of +0 to +1% (2 values) in GaN."], "members": [{"member": "n = 0 (Ga48N48)", "r²SCAN+rVV10": 10.42, "r²SCAN": 10.52, "PBEsol": 11.04, "LDA": 10.57}, {"member": "n = 2 (Ga46B2N48)", "r²SCAN+rVV10": 10.54, "r²SCAN": 10.64, "PBEsol": 11.13, "LDA": 10.65}, {"member": "n = 4 (Ga44B4N48)", "r²SCAN+rVV10": 10.89, "r²SCAN": 11.03, "PBEsol": 11.36, "LDA": 10.85}, {"member": "n = 8 (Ga40B8N48)", "r²SCAN+rVV10": 11.56, "r²SCAN": 11.58, "PBEsol": 12.27, "LDA": 12.14}], "agreement": {"margin": 0.05, "all methods": {"on_each_member's_sign": {"agree": 4, "disagree": 0}, "on_each_pair's_order": {"agree": 6, "disagree": 0}}, "r²SCAN against r²SCAN+rVV10": {"on_each_member's_sign": {"agree": 4, "disagree": 0}, "on_each_pair's_order": {"agree": 6, "disagree": 0}, "mean_difference": 0.09, "mean_absolute_difference_as_percent_of_the_mean_size": 0.8, "mean_absolute_difference_in_changes_between_members_as_percent_of_their_mean_size": 9.5}, "PBEsol against r²SCAN+rVV10": {"on_each_member's_sign": {"agree": 4, "disagree": 0}, "on_each_pair's_order": {"agree": 6, "disagree": 0}, "mean_difference": 0.597, "mean_absolute_difference_as_percent_of_the_mean_size": 5.5, "mean_absolute_difference_in_changes_between_members_as_percent_of_their_mean_size": 19.9}, "LDA against r²SCAN+rVV10": {"on_each_member's_sign": {"agree": 4, "disagree": 0}, "on_each_pair's_order": {"agree": 6, "disagree": 0}, "mean_difference": 0.2, "mean_absolute_difference_as_percent_of_the_mean_size": 2.0, "mean_absolute_difference_in_changes_between_members_as_percent_of_their_mean_size": 50.4}}}, {"quantity": "the wurtzite phase's e33, in C/m²", "methods_and_checks": ["DFT, for one domain at 0 K, from structures that the learned potential PET-MAD proposed. Each functional has its own relaxations. This quantity wasn't checked against measurements in GaN."], "members": [{"member": "n = 0 (Ga48N48)", "r²SCAN+rVV10": 0.69, "r²SCAN": 0.62, "PBEsol": 0.65, "LDA": 0.71}, {"member": "n = 2 (Ga46B2N48)", "r²SCAN+rVV10": 0.62, "r²SCAN": 0.55, "PBEsol": 0.6, "LDA": 0.66}, {"member": "n = 4 (Ga44B4N48)", "r²SCAN+rVV10": 0.43, "r²SCAN": 0.33, "PBEsol": 0.47, "LDA": 0.55}, {"member": "n = 8 (Ga40B8N48)", "r²SCAN+rVV10": -0.04, "r²SCAN": -0.05, "PBEsol": -0.15, "LDA": -0.35}], "agreement": {"margin": 0.015, "all methods": {"on_each_member's_sign": {"agree": 4, "disagree": 0}, "on_each_pair's_order": {"agree": 6, "disagree": 0}}, "r²SCAN against r²SCAN+rVV10": {"on_each_member's_sign": {"agree": 4, "disagree": 0}, "on_each_pair's_order": {"agree": 6, "disagree": 0}, "mean_difference": -0.0625, "mean_absolute_difference_as_percent_of_the_mean_size": 14.0, "mean_absolute_difference_in_changes_between_members_as_percent_of_their_mean_size": 11.3}, "PBEsol against r²SCAN+rVV10": {"on_each_member's_sign": {"agree": 4, "disagree": 0}, "on_each_pair's_order": {"agree": 6, "disagree": 0}, "mean_difference": -0.0325, "mean_absolute_difference_as_percent_of_the_mean_size": 11.8, "mean_absolute_difference_in_changes_between_members_as_percent_of_their_mean_size": 19.7}, "LDA against r²SCAN+rVV10": {"on_each_member's_sign": {"agree": 4, "disagree": 0}, "on_each_pair's_order": {"agree": 6, "disagree": 0}, "mean_difference": -0.0325, "mean_absolute_difference_as_percent_of_the_mean_size": 27.5, "mean_absolute_difference_in_changes_between_members_as_percent_of_their_mean_size": 55.0}}}, {"quantity": "the wurtzite phase's d33 with its plane clamped, in pm/V", "methods_and_checks": ["DFT, for one domain at 0 K, from structures that the learned potential PET-MAD proposed. Each functional has its own relaxations. This quantity wasn't checked against measurements in GaN."], "members": [{"member": "n = 0 (Ga48N48)", "r²SCAN+rVV10": 1.62, "r²SCAN": 1.48, "PBEsol": 1.61, "LDA": 1.65}, {"member": "n = 2 (Ga46B2N48)", "r²SCAN+rVV10": 1.42, "r²SCAN": 1.29, "PBEsol": 1.45, "LDA": 1.5}, {"member": "n = 4 (Ga44B4N48)", "r²SCAN+rVV10": 0.98, "r²SCAN": 0.78, "PBEsol": 1.13, "LDA": 1.23}, {"member": "n = 8 (Ga40B8N48)", "r²SCAN+rVV10": -0.1, "r²SCAN": -0.12, "PBEsol": -0.37, "LDA": -0.88}], "agreement": {"margin": 0.05, "all methods": {"on_each_member's_sign": {"agree": 4, "disagree": 0}, "on_each_pair's_order": {"agree": 6, "disagree": 0}}, "r²SCAN against r²SCAN+rVV10": {"on_each_member's_sign": {"agree": 4, "disagree": 0}, "on_each_pair's_order": {"agree": 6, "disagree": 0}, "mean_difference": -0.122, "mean_absolute_difference_as_percent_of_the_mean_size": 11.9, "mean_absolute_difference_in_changes_between_members_as_percent_of_their_mean_size": 9.8}, "PBEsol against r²SCAN+rVV10": {"on_each_member's_sign": {"agree": 4, "disagree": 0}, "on_each_pair's_order": {"agree": 6, "disagree": 0}, "mean_difference": -0.025, "mean_absolute_difference_as_percent_of_the_mean_size": 11.2, "mean_absolute_difference_in_changes_between_members_as_percent_of_their_mean_size": 23.2}, "LDA against r²SCAN+rVV10": {"on_each_member's_sign": {"agree": 4, "disagree": 0}, "on_each_pair's_order": {"agree": 6, "disagree": 0}, "mean_difference": -0.105, "mean_absolute_difference_as_percent_of_the_mean_size": 27.7, "mean_absolute_difference_in_changes_between_members_as_percent_of_their_mean_size": 56.1}}}, {"quantity": "the wurtzite phase's thickness coupling kt², in %", "methods_and_checks": ["DFT, for one domain at 0 K, from structures that the learned potential PET-MAD proposed. Each functional has its own relaxations. This quantity wasn't checked against measurements in GaN."], "members": [{"member": "n = 0 (Ga48N48)", "r²SCAN+rVV10": 1.2, "r²SCAN": 1.0, "PBEsol": 1.0, "LDA": 1.2}, {"member": "n = 2 (Ga46B2N48)", "r²SCAN+rVV10": 0.9, "r²SCAN": 0.7, "PBEsol": 0.9, "LDA": 1.0}, {"member": "n = 4 (Ga44B4N48)", "r²SCAN+rVV10": 0.4, "r²SCAN": 0.3, "PBEsol": 0.5, "LDA": 0.7}, {"member": "n = 8 (Ga40B8N48)", "r²SCAN+rVV10": 0.0, "r²SCAN": 0.0, "PBEsol": 0.0, "LDA": 0.3}], "agreement": {"margin": 0.15, "all methods": {"on_each_member's_sign": {"agree": 3, "disagree": 0, "too_close_to_tell": 1}, "on_each_pair's_order": {"agree": 5, "disagree": 0, "too_close_to_tell": 1}}, "r²SCAN against r²SCAN+rVV10": {"on_each_member's_sign": {"agree": 3, "disagree": 0, "too_close_to_tell": 1}, "on_each_pair's_order": {"agree": 6, "disagree": 0}, "mean_difference": -0.125, "mean_absolute_difference_as_percent_of_the_mean_size": 20.0, "mean_absolute_difference_in_changes_between_members_as_percent_of_their_mean_size": 17.1}, "PBEsol against r²SCAN+rVV10": {"on_each_member's_sign": {"agree": 3, "disagree": 0, "too_close_to_tell": 1}, "on_each_pair's_order": {"agree": 5, "disagree": 0, "too_close_to_tell": 1}, "mean_difference": -0.025, "mean_absolute_difference_as_percent_of_the_mean_size": 12.0, "mean_absolute_difference_in_changes_between_members_as_percent_of_their_mean_size": 22.0}, "LDA against r²SCAN+rVV10": {"on_each_member's_sign": {"agree": 3, "disagree": 0, "too_close_to_tell": 1}, "on_each_pair's_order": {"agree": 6, "disagree": 0}, "mean_difference": 0.175, "mean_absolute_difference_as_percent_of_the_mean_size": 28.0, "mean_absolute_difference_in_changes_between_members_as_percent_of_their_mean_size": 26.8}}}, {"quantity": "the wurtzite phase's C33, in GPa", "methods_and_checks": ["DFT, for one domain at 0 K, from structures that the learned potential PET-MAD proposed. Each functional has its own relaxations. Against measurements, the stiffness of stress-free cells in r²SCAN+rVV10 had errors of −2 to +5% (5 values) in GaN."], "members": [{"member": "n = 0 (Ga48N48)", "r²SCAN+rVV10": 426.0, "r²SCAN": 421.0, "PBEsol": 403.0, "LDA": 431.0}, {"member": "n = 2 (Ga46B2N48)", "r²SCAN+rVV10": 435.0, "r²SCAN": 429.0, "PBEsol": 413.0, "LDA": 442.0}, {"member": "n = 4 (Ga44B4N48)", "r²SCAN+rVV10": 434.0, "r²SCAN": 426.0, "PBEsol": 415.0, "LDA": 446.0}, {"member": "n = 8 (Ga40B8N48)", "r²SCAN+rVV10": 423.0, "r²SCAN": 421.0, "PBEsol": 394.0, "LDA": 399.0}], "agreement": {"margin": 1.5, "all methods": {"on_each_member's_sign": {"agree": 4, "disagree": 0}, "on_each_pair's_order": {"agree": 4, "disagree": 1, "too_close_to_tell": 1}}, "r²SCAN against r²SCAN+rVV10": {"on_each_member's_sign": {"agree": 4, "disagree": 0}, "on_each_pair's_order": {"agree": 4, "disagree": 0, "too_close_to_tell": 2}, "mean_difference": -5.25, "mean_absolute_difference_as_percent_of_the_mean_size": 1.2, "mean_absolute_difference_in_changes_between_members_as_percent_of_their_mean_size": 43.2}, "PBEsol against r²SCAN+rVV10": {"on_each_member's_sign": {"agree": 4, "disagree": 0}, "on_each_pair's_order": {"agree": 5, "disagree": 0, "too_close_to_tell": 1}, "mean_difference": -23.2, "mean_absolute_difference_as_percent_of_the_mean_size": 5.4, "mean_absolute_difference_in_changes_between_members_as_percent_of_their_mean_size": 70.5}, "LDA against r²SCAN+rVV10": {"on_each_member's_sign": {"agree": 4, "disagree": 0}, "on_each_pair's_order": {"agree": 5, "disagree": 0, "too_close_to_tell": 1}, "mean_difference": 0.0, "mean_absolute_difference_as_percent_of_the_mean_size": 2.8, "mean_absolute_difference_in_changes_between_members_as_percent_of_their_mean_size": 250.0}}}]}